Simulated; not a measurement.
{"series": "Selective deposition: each precursor, with no inhibitor, on two surfaces. The first is bare Cu(111), and the second is bare amorphous HfO₂", "what_changes": "the precursor", "about": "These values are gathered from the members' own records, and the series may have further members that aren't given here. A pair of members is compared in the methods that have both. The methods disagree on it if two put it in opposite orders, each by more than any stated margin, and it's otherwise too close to tell if one is within that margin. Signs are counted likewise. A percentage is null where the mean size is within the margin. Agreement between methods doesn't show that they're right.", "quantities": [{"quantity": "log₁₀ of the precursor's uptake on the first surface over that on the second, at 250 °C"}, {"quantity": "the precursor's binding energy on the first clean surface less that on the second, in eV, which is negative where the first binds it more strongly", "methods_and_checks": ["Plane-wave PAW DFT, on periodic slabs. Learned potentials quenched any glass and proposed the poses and paths, and r²SCAN+rVV10 refined the lowest, so it gives the structures, bond lengths and charges. The other functionals' energies are single points on those structures, with hybrids only where the slab has a gap. A lower pose or path may exist, and only a few sorts of first reaction were searched. This method's transition states missed our check against measurements: r²SCAN+rVV10 put 18 of 19, mostly of small molecules on silicon and metals, lower against the gas than experiments do, and was off by 0.38 eV on average (76% of their mean size, or 3.7 decades in a rate at 250 °C), and rev-vdW-DF2 by 0.30 eV (59%). A second check judged r²SCAN+rVV10's mean errors by pass marks that we fixed beforehand. Its measurements are mostly of small molecules, and its desorptions mostly of weakly bound ones, near 200 K. The 55 free-energy barriers to desorption from metals were 22% off, mostly too high, which passes, but is no better than guessing one value for all (rev-vdW-DF2 was 30% off, mostly too low, and misses). Without Au and Ag r²SCAN+rVV10's error is 32%, which would miss. The 31 on bare oxides and graphite were 18% off, which passes (rev-vdW-DF2 was 29% off, and misses). The 20 prefactors of desorption were 1.5 decades off, mostly too high, which only just passes, but is no better than guessing one value for all. The 16 free-energy barriers to a first reaction on metals were 26% off, mostly too low, which misses (rev-vdW-DF2 was 26% off, mostly too low, and misses). The 14 free-energy barriers to a layer's decomposition on metals were 51% off, mostly too high, which misses, and is no better than guessing one value for all (rev-vdW-DF2 was 50% off, and misses). The worst was four times too high, in a perfect layer that left its fragments no free site, and 3 more layers gave no value. The 10 chances that a precursor reacts at a collision were 4.2 decades off, too high in 8, which misses, and is no better than guessing one value for all (rev-vdW-DF2 was 4.0 decades off, too high in 8, and misses). About half of those references are our estimates from the dose that saturates a face, whereas the calculation is for its best site. The 12 chances that H₂ or CH₄ reacts at a collision with a metal were 1.6 decades off, too high in 12, which passes (rev-vdW-DF2 was 1.0 decades off, too high in 10, and passes). The 43 full layers' densities were 27% off, which misses. On metals the outcome was right for 42 of 43 molecules that react on heating, and 18 of 27 that leave whole, which misses. Another 5 of its slowest cases hadn't ended. No rate was checked for a precursor of Mo, Ru or Hf, on a native oxide, or for any precursor on a layer. These are calculated steps on ideal slabs, and no forecast of whether or where a film grows, even where the methods agree. A rule that we built on such steps called 22 of 50 published cases of selective deposition rightly (44%), where always saying “no selectivity” gets 25."], "members": [{"member": "Hf(MeCp)₂Me(OMe) [methoxo(methyl)bis(methylcyclopentadienyl)hafnium]", "note": "Its binding on bare HfO₂ has these doubts. The bound molecule comes within 2.9 Å of its periodic image, so its energy includes that contact. The bound molecule has a bond far longer than in the gas (Hf–C, by 57%), so it's only loosely called whole. Its binding, and the barriers that count from it, are those of a molecule that has already opened or partly come apart.", "r²SCAN+rVV10": 1.68, "rev-vdW-DF2": 1.46, "optB88-vdW": 1.71}, {"member": "Hf(NEtMe)₄ [tetrakis(ethylmethylamido)hafnium]", "note": "Its binding on bare HfO₂ has these doubts. The bound molecule comes within 2.3 Å of its periodic image, so its energy includes that contact. The bound molecule has a bond far longer than in the gas (Hf–N, by 22%), so it's only loosely called whole.", "r²SCAN+rVV10": 1.77, "rev-vdW-DF2": 1.73, "optB88-vdW": 2.03}, {"member": "Hf(OtBu)₄ [tetrakis(tert-butoxo)hafnium]", "note": "Its binding on bare HfO₂ has these doubts. The bound molecule comes within 2.3 Å of its periodic image, so its energy includes that contact.", "r²SCAN+rVV10": 2.11, "rev-vdW-DF2": 2.11, "optB88-vdW": 2.38}, {"member": "HfCl₄ [hafnium tetrachloride]", "note": "Its binding on bare HfO₂ has these doubts. The bound molecule has a bond far longer than in the gas (Hf–Cl, by 22%), so it's only loosely called whole.", "r²SCAN+rVV10": 2.47, "rev-vdW-DF2": 2.46, "optB88-vdW": 2.63}, {"member": "HfCp(NMe₂)₃ [(cyclopentadienyl)tris(dimethylamido)hafnium]", "note": "Its binding on Cu(111) has these doubts. The bound molecule comes within 2.3 Å of its periodic image, so its energy includes that contact. Its binding on bare HfO₂ has these doubts. The bound molecule comes within 2.9 Å of its periodic image, so its energy includes that contact.", "r²SCAN+rVV10": 1.82, "rev-vdW-DF2": 1.75, "optB88-vdW": 1.92}], "agreement": {"margin": 0.05, "all methods": {"on_each_member's_sign": {"agree": 5, "disagree": 0}, "on_each_pair's_order": {"agree": 9, "disagree": 0, "too_close_to_tell": 1}}, "rev-vdW-DF2 against r²SCAN+rVV10": {"on_each_member's_sign": {"agree": 5, "disagree": 0}, "on_each_pair's_order": {"agree": 9, "disagree": 0, "too_close_to_tell": 1}, "mean_difference": -0.068, "mean_absolute_difference_as_percent_of_the_mean_size": 3.5, "mean_absolute_difference_in_changes_between_members_as_percent_of_their_mean_size": 26.0}, "optB88-vdW against r²SCAN+rVV10": {"on_each_member's_sign": {"agree": 5, "disagree": 0}, "on_each_pair's_order": {"agree": 9, "disagree": 0, "too_close_to_tell": 1}, "mean_difference": 0.164, "mean_absolute_difference_as_percent_of_the_mean_size": 8.3, "mean_absolute_difference_in_changes_between_members_as_percent_of_their_mean_size": 33.3}}}]}